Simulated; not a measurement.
{"formula": "Ti2CoAl3", "space_group": "P6_3/mmc", "property": "plasma frequency and Fermi velocity", "method": {"name": "r²SCAN", "program": "The DFT code and BoltzTraP2 26.3.1", "known_error": "In our tests on 28 metals, its plasma frequencies missed the measured ones by 13% in the median and were mostly too high, most of all in the magnets Fe and FeSn, at 1.7 and 2.6 times the measured."}, "notes": ["BoltzTraP2 interpolated the bands from 1524 irreducible k-points. The sums over the Fermi surface are at 300 K, without spin–orbit coupling. The plasma frequency is Drude's, unscreened. All electrons are taken to have one mean free path λ, which isn't calculated. Correlations that make electrons heavier are left out.", "These are the figures of the magnetic order that is given, and can change much with that order.", "The remaining notes are on the crystal's structure and ground state.", "r²SCAN puts the magnetic metals Cr, Fe and Co too low in energy beside many of their compounds, so one that has been made can seem unstable, most of all where that element is among its competing phases.", "r²SCAN can give a metal moments that are too large, or that the real one lacks, and can choose the wrong order."], "structure": {"cell": {"a": 5.096, "c": 7.868}, "sites": [["Ti", "4f", "1/3", "2/3", 0.0633], ["Co", "2a", 0, 0, 0], ["Al", "6h", 0.8334, 0.6668, 0.25]], "relaxed_in": "r²SCAN", "starting_structure": "a calculated one from the Alexandria database"}, "values": {"plasma_frequency_eV": 2.48, "rms_fermi_velocity_1e5_m_per_s": 2.88, "resistivity_times_mean_free_path_1e-16_ohm_m2": 23.9, "lowest_plasma_frequency_eV": 2.41, "highest_plasma_frequency_eV": 2.63, "resistivity_times_mean_free_path_along_best_axis_1e-16_ohm_m2": 23.3, "resistivity_times_mean_free_path_along_worst_axis_1e-16_ohm_m2": 24.2, "spin_polarisation_of_current_percent": 22}, "ground_state": {"method": "r²SCAN", "program": "dft", "energy_above_hull_meV_per_atom": 51, "magnetic_order": "ferromagnetic"}, "notes_on_the_results": {"notes": ["The plasma frequency is 2.41 eV in the ab plane and 2.63 along c, with a root mean square of 2.48.", "The resistivity times λ is 24.2 × 10⁻¹⁶ Ω m² in the ab plane and 23.3 along c, with a harmonic mean of 23.9.", "The mean plasma frequency is 1.94 eV for the majority spin and 1.55 eV for the minority spin, which add in squares. In these sums the two spins have 0.22 and 0.19 states per eV and atom, with root-mean-square velocities of 3.08 and 2.64 × 10⁵ m/s. With one relaxation time, the current's spin polarisation is 22%, in favour of the majority spin."]}, "run_times": {"this_property": ["r²SCAN single point with band energies, 11 runs (12 atoms, 700 k-points, spin-polarised): from 11 s (bands at 259 k-points) to 32 s (bands at 320 k-points) on 16 vCPUs (AMD EPYC), summing to 4.1 min.", "BoltzTraP2, band interpolation and Boltzmann transport, 5 runs (12 atoms, 13 bands): from 4 s (48 irreducible k-points) to 26 s (1,524 irreducible k-points) on 4 vCPUs (Intel Xeon), summing to 46 s.", "Together these used 69 vCPU-minutes."]}}